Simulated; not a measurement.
{"formula": "HfAg", "space_group": "P4/nmm", "property": "relaxed structure and ground state", "method": {"name": "SCAN", "program": "VASP 6.6.1", "in_general": "The crystal is relaxed with density functional theory in VASP, a plane-wave PAW code, using SCAN, a meta-GGA functional, with spin. DFT starts from a learned potential's guess (PET-MAD or PET-OMat) where that lies near the starting structure, and from the starting structure too where the guess goes far. A few collinear magnetic orders are tried wherever a moment survives, and the relaxation keeps the starting symmetry unless such an order lowers it. All this is at 0 K, for perfectly ordered crystals, without zero-point energy, spin–orbit coupling, a Hubbard U or long-range dispersion forces. VASP gives the energies, forces and stresses, and our own optimiser moves the atoms and the cell, with the stress corrected for the finite cutoff."}, "values": {"volume_Å3_per_atom": 18.85, "density_g_per_cm3": 12.61, "formation_energy_eV_per_atom": -0.138, "band_gap_eV": 0.0, "magnetic_order": "none"}, "structure": {"origin_choice": 2, "cell": {"a": 3.396, "c": 6.538}, "sites": [["Hf", "2c", 0.25, 0.25, 0.1409], ["Ag", "2c", 0.25, 0.25, 0.6167]], "relaxed_in": "SCAN", "starting_structure": "a calculated one from the Materials Project", "before_relaxation": {"space_group": "P4/nmm", "origin_choice": 2, "cell": {"a": 3.422, "c": 6.572}, "sites": [["Hf", "2c", 0.25, 0.25, 0.1415], ["Ag", "2c", 0.25, 0.25, 0.6159]]}}, "notes_on_the_results": {"notes": ["Relaxed HfAg: space group P4/nmm, 4 atoms in the primitive cell, 18.85 Å³ per atom, 12.61 g/cm³", "Neighbours: Hf has 6 Ag (4 at 2.88, 1 at 3.11 and 1 at 3.43 Å) and 8 Hf (4 at 3.03 and 4 at 3.40 Å). Ag has 4 Ag at 2.85 Å and 6 Hf (4 at 2.88, 1 at 3.11 and 1 at 3.43 Å) [4 more Ag at 3.40 Å].", "Formation energy: −0.138 eV per atom, from hcp Hf (space group P6_3/mmc) and fcc Ag (space group Fm-3m).", "Magnetism: no moments. No lower state came from starting with parallel or opposed spins.", "Band gap (SCAN): none, so it is a metal. The density of states at the Fermi level, averaged over about 0.1 eV, is 0.50 per eV per atom."]}, "run_times": {"this_calculation": ["VASP, SCAN single point, 9 runs (light settings): from 63 s (4 atoms, 294 k-points) to 11 min (8 atoms, 147 k-points, spin-polarised) on 4 vCPUs (AMD EPYC), summing to 38 min.", "VASP, SCAN single point (8 atoms, 150 k-points, spin-polarised, light settings): 5.5 min on 16 vCPUs (AMD EPYC).", "The learned potential PET-OMat, finite-difference Hessian to precondition DFT's relaxation, 2 runs (4 atoms): 10 to 11 s each on 4 vCPUs (AMD EPYC).", "VASP, SCAN relaxation (4 atoms, 294 k-points, 4 steps): 6.1 min on 4 vCPUs (AMD EPYC).", "VASP, SCAN relaxation (4 atoms, 1,440 k-points, 3 steps): 4.4 min on 16 vCPUs (AMD EPYC).", "VASP, SCAN single point with band energies (4 atoms, 576 k-points, bands at 158 k-points): 4.8 min on 4 vCPUs (AMD EPYC).", "Together these used 6.0 vCPU-hours."]}}